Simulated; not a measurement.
{"formula": "PbMnTeO6", "space_group": "P312", "property": "effective masses", "method": {"name": "r²SCAN+U without spin–orbit coupling or phonons, as the bare bands' conductivity masses, averaged over each edge's carriers at 300 K", "program": "The DFT code and BoltzTraP2 26.3.1", "known_error": "We have no test on magnets, whose masses depend strongly on the functional and the U."}, "notes": ["A carrier's mass is the harmonic mean over directions.", "The distance to the next band is the least at one k-point, among the states within 0.1 eV of the edge.", "The masses are averaged over magnetic domains.", "Spin–orbit coupling on its heavy atoms can change the masses markedly.", "The moments are held in their order, which a real crystal may have lost at 300 K. Another order, even of nearly the same energy, can halve or double a heavy mass.", "These masses can depend strongly on the U, and with the same U two codes differed by a quarter in one of our tests. Real carriers in such a crystal may hop as small polarons, which are left out.", "The remaining notes are on the crystal's structure and ground state.", "In our tests on oxides, the gap in r²SCAN with a U missed measured ones by 0.5 eV on average, and was about as often too wide as too narrow.", "With spin–orbit coupling a gap in r²SCAN+U is usually too narrow, so it needn't be nearer the real one than the gap without.", "r²SCAN+U can choose the wrong magnetic order, or give one to a crystal that really has none."], "structure": {"cell": {"a": 5.104, "c": 5.441}, "sites": [["Pb", "1a", 0, 0, 0], ["Mn", "1d", "1/3", "2/3", 0.5], ["Te", "1f", "2/3", "1/3", 0.5], ["O", "6l", 0.0032, 0.3818, 0.6968]], "relaxed_in": "r²SCAN+U (U = 1.7 eV on Mn)", "starting_structure": "a calculated one from the Alexandria database"}, "values": {"electron_mass_mₑ": 1.8, "electron_masses_by_direction_mₑ": {"in the ab plane": 1.6, "along c": 2.1}, "electron_density_of_states_mass_mₑ": 2.5, "effective_density_of_conduction_states_at_300_K_per_cm3": 1e+20, "distance_to_the_next_conduction_band_of_its_spin_eV": 0.24, "hole_mass_mₑ": 0.64, "hole_masses_by_direction_mₑ": {"in the ab plane": 0.87, "along c": 0.41}, "hole_density_of_states_mass_mₑ": 0.65, "effective_density_of_valence_states_at_300_K_per_cm3": 1.3e+19, "distance_to_the_next_valence_band_of_its_spin_eV": 0.37}, "ground_state": {"method": "r²SCAN+U", "program": "dft", "energy_above_hull_meV_per_atom": 0, "magnetic_order": "antiferromagnetic"}, "notes_on_the_results": {"notes": ["The magnetic cell is twice as large as the crystal's primitive cell. That folds the bands, so the next band can be the same one, brought from another wavevector."]}, "run_times": {"this_property": ["r²SCAN+U single point with band energies, 5 runs (18 atoms, 256 k-points, spin-polarised): from 41 s (bands at 320 k-points) to 2.3 min (bands at 287 k-points) on 16 vCPUs, summing to 6.0 min.", "BoltzTraP2, band interpolation and Boltzmann transport (18 atoms, 8 bands, 480 irreducible k-points): 7 s on 4 vCPUs (AMD EPYC).", "Together these used 97 vCPU-minutes."]}}